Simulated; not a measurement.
{"property": "binding energies and charge levels of a defect pair", "host": "monoclinic HfO₂", "formula": "HfO2", "space_group": "P2_1/c", "defect": "Sc on a site of Hf next to an interstitial H", "symbol": "Sc_Hf–H_i", "method": "The defects' values and the gaps are calculated by DFT, and not measured. The main ones are the hybrid HSE06's, with PBE0's and r²SCAN's beside them where those were obtained. The program is the DFT code, a plane-wave PAW code, at 420 eV, with one mean-value k-point in each supercell. In every functional the cell is held at r²SCAN's lattice, and the host's sites and the distances between them are r²SCAN's. At each charge r²SCAN relaxed many starts in the small cell (sites, bonds made or broken, spins and random moves), and the best of those in the main cell. HSE06 then relaxed the best few at the charges that might be stable, with further starts where a carrier might settle on one atom. PBE0, whose gap is wider, relaxed HSE06's lowest states again. Charged cells have Kumagai and Oba's correction (Phys. Rev. B 89, 195205), by our own code, with the static permittivity. Band edges are the perfect crystal's in the same functional, a hybrid's from a coarse mesh plus r²SCAN's change to a fine one, and they aren't shifted to the measured gap. As a check of the size, r²SCAN's lowest structures were relaxed again in the large cell. There is no spin–orbit coupling, dispersion term or vibrational energy. Each run's spin is collinear and fixed. Open shells with no net spin were tried only on dangling bonds in a covalent crystal, or where some moments had turned over by themselves. Holes on separate anions were mostly tried only with parallel spins, so their net spin is undecided.", "known_error": "Against 60 measured levels of pairs, most of them in Si and none a deep one in an oxide, this method's HSE06 missed by 0.09 eV on average and by at most 0.42, so close levels or spins may be in the wrong order, and 14 of the 60 came out metastable or at or beyond a band's edge. Against 18 measured binding energies HSE06 missed by 0.21 eV on average and by at most 0.74, nearly always binding too strongly. Other functionals' values weren't checked against measurements. Levels in wide-gap oxides and nitrides are probably less sure, since they move with the share of exact exchange. The large cell moved about 95% of r²SCAN's levels and bindings by 0.09 eV or less, though it tends to move a layered host's further. Searching 61 defects again, with three times the random moves, found a lower state in HSE06 for 5 of them, by 0.2 to 0.5 eV, and at 7 of 183 stable charges.", "definitions": "The two parts are nearest neighbours of their kinds of site, and an interstitial lies beside its partner or on an atom beside it. A binding energy is the separate parts' energy less the pair's, so it's positive where they attract. At a fixed charge the parts share it in the cheapest way that their counted states allow, which may leave a hole (h⁺) or an electron (e⁻) to the crystal. At a given Fermi level each has its own stable charge, and electrons come and go at that level. A neutral defect is the lowest of its neutral state and its charged ones with their carriers given to the crystal, at the band's edge or self-trapped. Each charge has the lowest sites, shape and spin that were found for it, so a level may join states on unlike sites. Levels are thermodynamic. Stable charges, structures and unlabelled values are HSE06's. A level at or just beyond an edge is of a localised state, and may lie inside the real gap, above all where HSE06's is too narrow. Another functional's values are for the same charges, from its own valence band, and may lie outside its own gap. They're left out where no such state was obtained in it, or its lowest isn't counted. A state isn't counted if a carrier has over 30% of its weight spread on the far half of the atoms, so shallow, hydrogen-like levels are missing, and such a donor or acceptor shows as charged across the gap. Nor is one in which the host breaks down at an extreme charge, by joining its anions with more holes than the parts bring or by further atoms leaving their sites, though most that have a milder charge's shape do count, as do most pairs with v_O at +2. Such states weren't searched in full. A state's energy is its cell's less the perfect cell's, with its electrons exchanged at the valence band's top and no reservoir for its atoms. Its nearest atoms are in Å from its middle. An atom's moment is the spin in its share of the cell, which can be a neighbour's dangling bond's. A small v is a vacancy.", "notes_with_values_in_HSE06_unless_they_name_another_method": ["Some of these results are doubtful; see the notes after them."], "band_gap_eV": {"HSE06": 5.69, "PBE0": 6.45, "r2SCAN": 4.59}, "binding_energies": {"at_fixed_charge": [{"reaction": "Sc_Hf(0) + H_i(+1) → Sc_Hf–H_i(+1)", "binding_eV": {"HSE06": 0.27, "PBE0": 0.27}}, {"reaction": "Sc_Hf(-1) + H_i(+1) → Sc_Hf–H_i(0)", "binding_eV": {"HSE06": 0.5, "PBE0": 0.5, "r2SCAN": 0.49, "r2SCAN_in_the_large_cell": 0.5}}, {"reaction": "Sc_Hf(-1) + H_i(-1) → Sc_Hf–H_i(-2)", "binding_eV": {"HSE06": -0.13, "PBE0": -0.13, "r2SCAN": -0.13, "r2SCAN_in_the_large_cell": -0.14}}], "by_fermi_level_in_HSE06": [{"fermi_level": "the host's own trapped hole's", "reaction": "Sc_Hf(+1) + H_i(+1) + e⁻ → Sc_Hf–H_i(+1)", "doubt": "Undecided, since in HSE06 it would move by -1.1 eV with the rearranged states that aren't counted.", "binding_eV": {"HSE06": 0.11}}, {"fermi_level": "mid-gap", "reaction": "Sc_Hf(-1) + H_i(+1) → Sc_Hf–H_i(0)", "binding_eV": {"HSE06": 0.5}}, {"fermi_level": "the conduction band's bottom", "reaction": "Sc_Hf(-1) + H_i(-1) → Sc_Hf–H_i(-2)", "binding_eV": {"HSE06": -0.13}}], "between_neutral_defects_in_HSE06": {"binding_eV": {"HSE06": 5.39}, "with_their_carriers_in_the_crystal": []}}, "stable_charges_in_HSE06": [1, 0, -2], "charge_transition_levels": [{"transition": "(+1/0)", "above_valence_band_eV": {"HSE06": 0.32, "PBE0": 0.71}, "below_conduction_band_in_HSE06_eV": 5.36}, {"transition": "(0/-2)", "above_valence_band_eV": {"HSE06": 4.37, "PBE0": 4.76, "r2SCAN": 3.56, "r2SCAN_in_the_large_cell": 3.56}, "below_conduction_band_in_HSE06_eV": 1.32}], "levels_of_metastable_charges_between": [{"transition": "(-1/-2)", "above_valence_band_eV": {"HSE06": 3.04, "r2SCAN": 2.31}, "below_conduction_band_in_HSE06_eV": 2.64}], "parts_alone": {"Sc_Hf": {"stable_charges_in_HSE06": [1, 0, -1], "charge_transition_levels": [{"transition": "(+1/0)", "above_valence_band_eV": {"HSE06": 0.27, "PBE0": 0.65}, "below_conduction_band_in_HSE06_eV": 5.42}, {"transition": "(0/-1)", "above_valence_band_eV": {"HSE06": 0.56, "PBE0": 0.94}, "below_conduction_band_in_HSE06_eV": 5.13}]}, "H_i": {"stable_charges_in_HSE06": [1, -1], "charge_transition_levels": [{"transition": "(+1/-1)", "above_valence_band_eV": {"HSE06": 4.05, "PBE0": 4.44, "r2SCAN": 3.25, "r2SCAN_in_the_large_cell": 3.24}, "below_conduction_band_in_HSE06_eV": 1.63}], "levels_of_metastable_charges_between": [{"transition": "(+1/0)", "above_valence_band_eV": {"HSE06": 5.44, "r2SCAN": 4.51}, "below_conduction_band_in_HSE06_eV": 0.25}, {"transition": "(0/-1)", "above_valence_band_eV": {"HSE06": 2.67, "r2SCAN": 1.98}, "below_conduction_band_in_HSE06_eV": 3.02}]}}, "states": [{"method": "HSE06", "charge": 1, "stable_for_fermi_levels_eV": [0.0, 0.32], "net_spin_μB": 1, "structure": "One H lies between the sites, with 1 O at 0.98 Å. One Sc lies on a 7-fold site of Hf, with 7 O at 2.09 to 2.26 Å and 1 H at 2.27 Å. Those two atoms are 2.27 Å apart. Its largest moments, in μB, are 0.80 on O.", "energy_eV": {"HSE06": 13569.948}, "of_which_Kumagai_Oba_correction_eV": -0.03, "nearest_atoms": ["H -1.12 0.07 0.14", "Sc 1.12 -0.07 -0.14", "O -0.87 0.88 -0.34", "O -0.26 -1.52 0.47", "O 1.62 1.41 1.26", "O 2.51 -1.24 -1.22", "O 2.11 -1.14 1.45", "O 2.03 1.47 -1.38", "O 0.13 -0.75 -2.05", "O -2.60 -1.17 -1.16", "O -3.04 -1.10 1.45", "Hf -1.67 0.38 -2.40", "Hf -2.02 2.60 0.31", "O -1.25 1.88 2.16", "Hf -1.95 -2.68 0.25", "O -3.09 1.51 -1.37", "O -3.55 1.40 1.24"], "next_state_found": {"method": "HSE06", "higher_by_eV": {"HSE06": 0.09}, "net_spin_μB": 1, "structure": "One H lies between the sites, with 1 O at 0.97 Å. One Sc lies on a 7-fold site of Hf, with 7 O at 2.09 to 2.23 Å and 1 H at 2.32 Å. Those two atoms are 2.32 Å apart. Its largest moments, in μB, are 0.74 on O and 0.10 on O."}}, {"method": "HSE06", "charge": 0, "stable_for_fermi_levels_eV": [0.32, 4.37], "net_spin_μB": 0, "structure": "One H lies between the sites, with 1 O at 0.98 Å. One Sc lies on a 7-fold site of Hf, with 7 O at 2.09 to 2.20 Å and 1 H at 2.23 Å. Those two atoms are 2.23 Å apart.", "energy_eV": {"HSE06": 13570.273}, "of_which_Kumagai_Oba_correction_eV": 0, "nearest_atoms": ["H -1.10 0.08 0.20", "Sc 1.10 -0.08 -0.20", "O -0.86 0.88 -0.31", "O -0.27 -1.49 0.56", "O 2.56 -1.19 -1.19", "O 1.61 1.43 1.25", "O 0.20 -0.69 -2.08", "O 2.04 1.51 -1.38", "O 2.11 -1.12 1.46", "O -2.60 -1.16 -1.15", "O -3.04 -1.07 1.46", "Hf -1.52 0.34 -2.39", "O -1.24 1.91 2.17", "Hf -2.02 2.61 0.30", "Hf -1.94 -2.64 0.26", "O -3.05 1.52 -1.36", "O -3.54 1.43 1.24"], "next_state_found": {"method": "HSE06", "higher_by_eV": {"HSE06": 0.02}, "net_spin_μB": 0, "structure": "One Sc lies on a 7-fold site of Hf, with 7 O at 2.10 to 2.29 Å and 1 H at 2.21 Å. One H lies between the sites, with 1 O at 0.98 Å. Those two atoms are 2.21 Å apart."}}, {"method": "HSE06", "charge": -1, "stable_for_fermi_levels_eV": null, "net_spin_μB": 1, "structure": "One H lies between the sites, with 1 O at 0.99 Å. One Sc lies on a 7-fold site of Hf, with 7 O at 2.09 to 2.23 Å and 1 H at 2.37 Å. Those two atoms are 2.37 Å apart. Its largest moments, in μB, are 0.18 on H, 0.18 on Hf, 0.11 on Hf and 0.11 on Hf.", "energy_eV": {"HSE06": 13575.969}, "of_which_Kumagai_Oba_correction_eV": 0.195}, {"method": "HSE06", "charge": -2, "stable_for_fermi_levels_eV": [4.37, 5.69], "net_spin_μB": 0, "structure": "One H lies between the sites, with 2 Hf at 1.99 to 2.02 Å and 4 O at 2.15 to 2.27 Å. One Sc lies on a 7-fold site of Hf, with 7 O at 2.05 to 2.31 Å. Those two atoms are 3.18 Å apart.", "energy_eV": {"HSE06": 13579.012}, "of_which_Kumagai_Oba_correction_eV": 0.57, "nearest_atoms": ["H -0.23 -0.03 1.57", "Sc 0.23 0.03 -1.57", "Hf -0.22 -1.96 1.09", "Hf -0.68 0.04 3.54", "O 1.38 -1.45 -2.39", "O 1.92 1.16 -1.28", "O 1.17 -0.84 0.14", "O -2.04 -1.06 2.08", "O -1.42 1.61 2.28", "O -1.39 -1.05 -0.55", "O -0.49 1.53 -3.01", "O 0.43 -1.61 3.06", "O -0.91 1.63 -0.35", "O -0.98 -1.03 -3.23", "Hf -2.40 0.46 0.64", "O 1.46 1.96 1.32", "O 1.04 1.11 3.90"], "next_state_found": {"method": "HSE06", "higher_by_eV": {"HSE06": 0.15}, "net_spin_μB": 0, "structure": "One Sc lies on a 7-fold site of Hf, with 7 O at 2.08 to 2.30 Å and 1 H at 2.68 Å. One H lies between the sites, with 2 Hf at 1.93 to 2.00 Å and 4 O at 2.14 to 2.21 Å. Those two atoms are 2.68 Å apart."}}], "search": {"charges_tried": [-4, -3, -2, -1, 0, 1, 2], "r2SCAN_relaxations_in_the_small_cell": 389, "r2SCAN_relaxations_in_the_main_cell": 31, "HSE06_relaxations": 20}, "host_crystal": {"lattice": "relaxed in r²SCAN", "primitive_cell_Å": ["5.1140 0.0000 -0.0063", "0.0000 5.1815 0.0000", "-0.8642 0.0000 5.2243"], "atoms_Å": ["Hf 0.8923 0.2168 1.5230", "Hf 3.3574 4.9648 3.6950", "Hf 3.7896 2.8075 1.0828", "Hf 0.4602 2.3740 4.1351", "O -0.1845 3.8465 2.7241", "O 4.4343 1.3350 2.4938", "O 4.0022 1.2557 5.1060", "O 0.2476 3.9258 0.1120", "O 1.6318 0.8613 3.4243", "O 2.6180 4.3202 1.7937", "O 2.1859 3.4521 4.4058", "O 2.0639 1.7294 0.8121"], "static_permittivity_in_r2SCAN_xx_yy_zz": [19.8, 18.3, 15.0], "supercells": {"small": {"atoms": 96, "nearest_image_Å": 10.6}, "main": {"atoms": 144, "nearest_image_Å": 12.4, "matrix": [[-1, 2, -1], [1, 2, 1], [2, -1, -1]], "k_point": [0.23, -0.23, -0.208]}, "large": {"atoms": 288, "nearest_image_Å": 15.9}}}, "notes_on_the_results": {"notes_with_values_in_HSE06_unless_they_name_another_method": ["Sc_Hf(+1) has a state in which atoms of the host have joined or left their sites to take the further holes, which isn't counted. It would lie under the less positive charges for a Fermi level below 0.90 eV. The state that is given lies 0.98 eV above it.", "Sc_Hf(+2) has a state in which atoms of the host have joined or left their sites to take the further holes, which isn't counted. It would lie under the less positive charges for a Fermi level below 0.68 eV.", "In HSE06 the host traps a hole by itself, 0.10 eV from the band's edge, so a further one that a defect holds no more than 0.05 eV deeper isn't counted."]}, "run_times": ["search of many r²SCAN relaxations, four at a time, in the small cell, 10 runs (96 to 97 atoms): 1,664 to 3,993 s each on 16 vCPUs (AMD EPYC, Intel Xeon).", "r²SCAN relaxation, in the main cell, 32 runs: 76 to 572 s each on 8 vCPUs (AMD EPYC, Intel Xeon).", "HSE06 band edges, in the primitive cell (12 atoms): 17 s on 32 vCPUs (AMD EPYC).", "r²SCAN band edges, in the primitive cell, 2 runs (12 atoms): 8 to 42 s each on 32 vCPUs (AMD EPYC).", "HSE06 relaxation, in the main cell, 21 runs: 7 to 28 s each on one H100.", "r²SCAN relaxation, in the large cell: 94 s on 32 vCPUs (AMD EPYC).", "r²SCAN relaxation, in the large cell, 2 runs: 7 s each on one H100.", "PBE0 relaxation, in the main cell, 5 runs: 6 to 18 s each on one H100.", "PBE0 band edges, in the primitive cell (12 atoms): 15 s on 32 vCPUs (AMD EPYC)."]}